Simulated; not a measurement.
{"film": "amorphous Ga–Zn oxide (Ga:Zn = 2:1)", "defect": "two H in an oxygen vacancy", "series": "Pairs of H in oxygen vacancies in amorphous Ga–Zn oxide (Ga:Zn = 2:1), from site to site", "method": "Plane-wave PAW DFT in our DFT code, at the one k-point (¼, ¼, ¼) and at the film's own fixed lattice. r²SCAN found the structures, with the middle of a smooth cutoff at 330 eV in the searches and then at 540 eV. HSE06, DD-PBE0 and HISS are single points at those structures, at 510 eV. DD-PBE0 has 1/ε∞ = 0.313 of exact exchange, by the film's calculated ε∞, and HISS is a double range-separated hybrid. An even number of electrons was relaxed without spin, and then tested for a lower magnetic state in r²SCAN, but in the hybrids only at saddles with a narrow gap. \"HSE06, relaxed\" is no single point, but has each structure converged again in HSE06. At each charge DFT relaxed starting structures about the site, and for a full shell that stayed there a learned potential proposed more. The lowest form at the site was taken, which needn't be the lowest in the cell. Where hops were searched, it then settled, step by step, into any lower minimum that it reaches with its electrons kept, either over less than 0.2 eV or, if that minimum is no hop away, by a way no higher than its lowest hop. Values are for the settled form unless they say otherwise. At charge 0 only forms with both H on metals were searched, and others may lie lower. At +2, which was searched less widely, the pair is H₂, or one H on metal with a hydroxyl near it. A formation energy has the Fermi level at the conduction edge, counts O from ½O₂ and H from ½H₂ at rest, and has Kumagai and Oba's correction for a charge's images. A level (q/q′) is the Fermi level at which those charges tie. Levels are counted from the same method's conduction edge in the perfect cell, with its atoms at rest, so a negative one is in the gap and a positive one in the band. That edge is at Γ, from a 2×2×2 mesh. Electrons that spread over more than a quarter of the atoms are the band's, and give no value. Atoms' shares and charges, lengths and harmonic wavenumbers are r²SCAN's. A free energy adds the ideal gas and three modes for each atom that comes or goes, and no other change in the film's vibrations or edges. To see whether the glass itself had relaxed, each full shell's form was undone, with any missing O put back in the best of up to 25 holes. A form one hop away wasn't, and may include such a gain. It's the end of one of the lowest few hops, and others may end lower. In, Ga and Zn count as bonded to O within 2.65, 2.35 and 2.5 Å, and to H within 2.45, 2.2 and 2.25. A bond to O is broken or made if it passes that by 0.15 Å on both sides. Coordinates are in Å from the O, the vacant site, the H or the middle of two H.", "film's_making": "The film is modelled by 8 cubic, periodic and stoichiometric cells of 168 atoms, with no surface and no hydrogen of their own. A learned potential cooled each from a melt, at 10 K/ps from 1,900 to 700 K, at no pressure. r²SCAN relaxed the cells to zero pressure, though a cube keeps a shear stress of about 1 GPa, and aged them: it put a vacancy (neutral, and +2) or a proton at each O, or a hydride beside each metal atom, relaxed, undid that and relaxed again, and kept any form that was over 0.04 eV lower with no O–O or metal–metal bond. A wider search can still find lower ones. A sputtered or ALD film isn't made so, and its structure may differ.", "known_errors": "At 34 sites r²SCAN's search was repeated with twice the effort and another seed. Of their 60 forms, 49 kept their energy within 0.05 eV. Seven came out lower, by up to 0.4 eV (about 30% of r²SCAN's gap), and four higher, by up to 0.75. Forms in five compositions were relaxed again in cells eight times as large, in r²SCAN at the lower cutoff and with no new search. Some bare vacancies then gave their electrons to the band, and fell by 0.4 to 1.5 eV (30% of r²SCAN's gap or more), so the small cell can hold forms that a film wouldn't. They were all three neutral ones whose filled level lay within 0.3 eV of the conduction edge, three of 13 from there to 0.7, and seven of nine at +1 within 0.6, but none of 13 deeper forms. With electrons kept at the defect, 39 levels moved by 0.05 eV (root mean square; 4% of that gap), and 81 formation energies by 0.06, but 20 others, in which more than five atoms move over 0.5 Å, by 0.18 (15%). At the same structures, 16 r²SCAN levels differed in VASP by 0.04 eV, and 40 formation energies by 0.07 (root mean squares; 3 and 5% of the gap). From each method's conduction edge, 29 levels lay on average 0.57 eV higher in r²SCAN than in the RPA with G₀W₀'s edge, and 0.40 higher in HSE06 (19 and 14% of G₀W₀'s gap). DD-PBE0's and HISS's differed from the RPA's by 2 and 5% of it (root mean squares), though their gaps are 17% wider.", "lab_check": "We found no measured thermodynamic level or formation energy of this defect in an amorphous film, so those and their trends with composition are unchecked. HSE06's gap of amorphous InGaZnO₄ is 21% under measured ones, and DD-PBE0's and HISS's are 8 to 9% over.", "cell": {"atoms": "Ga48 Zn24 O96", "side_Å": 12.77, "film's_density_g/cm³": 5.08}, "site": "cell 2, site 156 (Ga3), an O that was chosen at random, apart from its cell's others", "that_O_in_the_perfect_film": {"its_metals_(and_how_many_O_each_has)": "Ga at 1.86 Å (4 O), Ga at 1.92 Å (5 O), Ga at 2.02 Å (5 O)", "Bader_charge_e": -1.31, "electron's_potential_energy_over_the_mean_at_O_eV": 0.11}, "cell's_gap_eV": {"r²SCAN": 1.55, "HSE06": 2.74, "DD-PBE0": 4.08, "HISS": 3.7, "HSE06, relaxed": 2.79}, "calculated_static_permittivity_in_the_correction": 10.4, "charges": [{"charge": "+2", "starting_structures": "31", "hydrogen_is": "one H on metal and a hydroxyl", "hydrogen": [{"nearest_O_Å": 2.501, "its_metals": "Ga at 1.73 Å (4 O), Ga at 1.83 Å (4 O)", "other_H_Å": 3.822, "Bader_charge_e": -0.47}, {"nearest_O_Å": 0.974, "next_O_Å": 2.04, "between_those_O_Å": 2.89, "nearest_O's_metals": "Ga at 1.98 Å (4 O), Zn at 2.04 Å (4 O), Zn at 2.05 Å (4 O)", "other_H_Å": 3.822, "Bader_charge_e": 0.6}], "from_the_chosen_site_Å": 1.59, "film's_change": {"furthest_move": "O by 0.68 Å", "move_over_0.5_Å": "1 O", "bonds_made": "1 Ga–O"}, "atoms_within_3.5_Å_xyz": "Ga 0.09 0.82 0.68; O 1.36 -0.70 0.85; O 1.15 0.87 -1.15; H -1.18 1.48 -0.29; H 1.18 -1.48 0.29; O -1.54 -0.76 -1.35; O -1.19 0.13 1.85; Ga 0.00 -0.25 -2.24; O 1.08 2.04 1.69; Ga -2.76 0.70 -0.77; Zn 2.98 0.23 0.01; O 1.09 -1.78 -2.27; Ga -2.52 -1.11 1.74; O -1.78 -2.66 1.04; Ga -2.39 -2.40 -0.78", "H's_wavenumbers_cm⁻¹": [3579, 1333, 995, 928, 884, 775], "formation_energy_eV": {"r²SCAN": 4.1, "HSE06": 4.55, "DD-PBE0": 5.74, "HISS": 5.61, "HSE06, relaxed": 4.61}, "of_which_the_images'_correction_in_r²SCAN_eV": 0.61, "to_add_for_a_free_energy_eV": {"for its H, against 0.05 bar of H₂": {"100 °C": 0.76}, "note": "Those two gases can't be in equilibrium together. In H₂, water sets a far lower potential for O, which wasn't calculated."}}, {"charge": "+1", "starting_structures": "2, of which 1 trapped their charge elsewhere in the film and 1 gave electrons to the conduction band", "no_form": "r²SCAN found none here, and the hybrids weren't tried."}, {"charge": "0", "starting_structures": "39", "hydrogen_is": "two H on metals", "hydrogen": [{"nearest_O_Å": 2.652, "its_metals": "Ga at 1.57 Å (3 O)", "other_H_Å": 2.638, "Bader_charge_e": -0.42}, {"nearest_O_Å": 2.433, "its_metals": "Ga at 1.56 Å (3 O), Ga at 1.87 Å (4 O)", "other_H_Å": 2.638, "Bader_charge_e": -0.44}], "from_the_chosen_site_Å": 1.66, "film's_change": {"furthest_move": "O by 1.48 Å", "move_over_0.5_Å": "3 O, 2 Ga and 1 Zn", "bonds_broken": "2 Ga–O and 1 Zn–O", "bonds_made": "3 Ga–O and 1 Zn–O"}, "H's_wavenumbers_cm⁻¹": [1962, 1867, 1033, 740, 647, 590], "formation_energy_eV": {"r²SCAN": 4.08, "HSE06": 4.01, "DD-PBE0": 4.02, "HISS": 4.2, "HSE06, relaxed": 4.0}, "to_add_for_a_free_energy_eV": {"note": "Those two gases can't be in equilibrium together. In H₂, water sets a far lower potential for O, which wasn't calculated."}}], "level_(+2/0)_from_the_conduction_edge_eV": {"r²SCAN": -0.01, "HSE06": -0.27, "DD-PBE0": -0.86, "HISS": -0.7, "HSE06, relaxed": -0.3}, "stable_charge_at_the_conduction_edge,_before_any_hop": {"r²SCAN": "0", "HSE06": "0", "DD-PBE0": "0", "HISS": "0", "HSE06, relaxed": "0"}, "those_methods_agree_on_it": true, "formation_energy_of_this_site's_vacancy_with_no_H,_before_any_settling_elsewhere,_by_charge_eV": {"+2": {"r²SCAN": 4.09, "HSE06": 4.48, "DD-PBE0": 5.68, "HISS": 5.55, "HSE06, relaxed": 4.53}, "0": {"r²SCAN": 4.27, "HSE06": 4.09, "DD-PBE0": 4.22, "HISS": 4.5, "HSE06, relaxed": 4.08}}, "energy_of_filling_it_from_H₂,_for_each_H,_with_electrons_at_the_conduction_edge_eV": {"from charge 0 to 0": {"r²SCAN": -0.09, "HSE06": -0.04, "DD-PBE0": -0.1, "HISS": -0.15, "HSE06, relaxed": -0.04}, "from charge +2 to 0": {"r²SCAN": 0.0, "HSE06": -0.24, "DD-PBE0": -0.83, "HISS": -0.67, "HSE06, relaxed": -0.26}}, "note_on_the_runs": "A run of rough relaxations has up to four, with the time of all and the steps of the longest.", "run_times": ["rough r²SCAN relaxations of a search, in our DFT code, 30 runs (168 to 169 atoms): 57 to 1,939 s each on 4 vCPUs (AMD EPYC, Intel Xeon).", "relaxations with a learned potential, and not DFT, 2 runs (169 atoms): 6 s each on one shared H100.", "r²SCAN relaxation and single point, in our DFT code, 3 runs (168 to 169 atoms): 152 to 249 s each on 8 vCPUs (AMD EPYC).", "single points in HSE06, DD-PBE0, HISS, with the search for lower states, in our DFT code, 2 runs (169 atoms): 42 to 52 s each on one H100.", "HSE06 relaxation and single point, in our DFT code, 2 runs (169 atoms): 21 to 22 s each on one H100.", "r²SCAN force constants by finite differences, in our DFT code, 3 runs (168 to 169 atoms): 419 to 821 s each on 8 vCPUs (AMD EPYC, Intel Xeon).", "the molecule O₂ in each method, in our DFT code (2 atoms): 43 s on one H200.", "the molecule H₂ in each method, in our DFT code (2 atoms): 56 s on one H200.", "single points in HSE06, DD-PBE0, HISS, with the search for lower states, in our DFT code (168 atoms): 1,977 s on 16 vCPUs (Intel Xeon).", "HSE06 relaxation and single point, in our DFT code (168 atoms): 327 s on 16 vCPUs (AMD EPYC).", "single points in r²SCAN, HSE06, DD-PBE0, HISS, with the search for lower states, in our DFT code (168 atoms): 2,506 s on 32 vCPUs (AMD EPYC).", "single points in HSE06, with the search for lower states, in our DFT code (168 atoms): 42 s on one H100."]}